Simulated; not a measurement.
{"title": "A matched pair for the selective deposition of Mo: Mo(CO)₆, with SiMe₂(nOct)(NMe₂) as the inhibitor, on W(110) and on Si₃N₄", "precursor": "Mo(CO)₆ [hexacarbonylmolybdenum]", "inhibitor": "SiMe₂(nOct)(NMe₂) [(dimethylamino)dimethyl(octyl)silane]", "co-reactant": "H₂ [hydrogen]", "series": ["Selective deposition: each precursor, after SiMe₂(nOct)(NMe₂) [(dimethylamino)dimethyl(octyl)silane], on two surfaces. The first is bare W(110), and the second is amorphous Si₃N₄ with 4.3 NH₂ and 4.3 NH per nm²", "Selective deposition: Mo(CO)₆ [hexacarbonylmolybdenum], after each inhibitor, on two surfaces. The first is bare W(110), and the second is amorphous Si₃N₄ with 4.3 NH₂ and 4.3 NH per nm²"], "method": "Plane-wave PAW DFT, on periodic slabs. Learned potentials quenched any glass and proposed the poses and paths, and r²SCAN+rVV10 refined the lowest, so it gives the structures, bond lengths and charges. The other functionals' energies are single points on those structures, with hybrids only where the slab has a gap. A lower pose or path may exist, and only a few sorts of first reaction were searched. On a layer those were up to three sorts at what is left of the surface, and one attack on the inhibitor.", "known_errors": "Such calculations failed our test of whether they predict a measured selectivity. A kinetic rule, which we fixed beforehand, turned their energies into a call of growth on one surface, on the other, or with no selectivity. It was right for 22 of 50 published cases (44%), where always saying “no selectivity” is right for 25. Of the 25 selective cases it got 6 and had 3 backwards, and it called 9 of the other 25 selective. Where all the functionals agreed it was right for 19 of 38. On 24 further cases it got 11, as does that same guess. This tests the slabs, the energies and that rule together, and says nothing of any one energy's accuracy. The simpler comparisons of rates that are given here weren't tested themselves, and neither they nor the methods' agreement should be read as a forecast of whether or where a film grows. Each surface is one small, ideal patch, which is taken to stay as it is. A rate is that of the most reactive site that was found, however scarce, so a face with few such sites can seem as reactive as one with many. Steps, grain boundaries, dirt, later reactions, the precursor's decomposition in the gas and the growth of nuclei are left out, so a ratio of first steps' rates isn't a film's selectivity. This method's transition states missed our check against measurements: r²SCAN+rVV10 put 18 of 19, mostly of small molecules on silicon and metals, lower against the gas than experiments do, and was off by 0.38 eV on average (76% of their mean size, or 3.7 decades in a rate at 250 °C), and rev-vdW-DF2 by 0.30 eV (59%). A second check judged r²SCAN+rVV10's mean errors by pass marks that we fixed beforehand. Its measurements are mostly of small molecules, and its desorptions mostly of weakly bound ones, near 200 K. The 55 free-energy barriers to desorption from metals were 22% off, mostly too high, which passes, but is no better than guessing one value for all (rev-vdW-DF2 was 30% off, mostly too low, and misses). Without Au and Ag r²SCAN+rVV10's error is 32%, which would miss. The 31 on bare oxides and graphite were 18% off, which passes (rev-vdW-DF2 was 29% off, and misses). The 20 prefactors of desorption were 1.5 decades off, mostly too high, which only just passes, but is no better than guessing one value for all. The 16 free-energy barriers to a first reaction on metals were 26% off, mostly too low, which misses (rev-vdW-DF2 was 26% off, mostly too low, and misses). The 14 free-energy barriers to a layer's decomposition on metals were 51% off, mostly too high, which misses, and is no better than guessing one value for all (rev-vdW-DF2 was 50% off, and misses). The worst was four times too high, in a perfect layer that left its fragments no free site, and 3 more layers gave no value. The 10 chances that a precursor reacts at a collision were 4.2 decades off, too high in 8, which misses, and is no better than guessing one value for all (rev-vdW-DF2 was 4.0 decades off, too high in 8, and misses). About half of those references are our estimates from the dose that saturates a face, whereas the calculation is for its best site. The 12 chances that H₂ or CH₄ reacts at a collision with a metal were 1.6 decades off, too high in 12, which passes (rev-vdW-DF2 was 1.0 decades off, too high in 10, and passes). The 43 full layers' densities were 27% off, which misses. On metals the outcome was right for 42 of 43 molecules that react on heating, and 18 of 27 that leave whole, which misses. Another 5 of its slowest cases hadn't ended. No rate was checked for a precursor of Mo, Ru or Hf, on a native oxide, or for any precursor on a layer. The Si₃N₄ slab isn't in its lowest form. The values here count from the slab as it was prepared, unless they say otherwise.", "definitions": "Energies are electronic ones, in eV, with no zero-point term. A binding energy, a top and a reaction energy count from the surface and the molecule apart, and are negative where they lie lower. A reaction's top is its highest saddle, or what stands in for one, and its products may lie higher still. Its barrier is that top above the whole molecule's bound state, as it's given. No barrier was searched between that state and the gas or a path's start, so the desorption barrier is taken as the binding's size. A reaction's values are those of the site where its path was followed, and its product may lie lower at another. A table of the fastest reaction's rates takes each method's own fastest at each temperature. But on a layer each reaction's way in from the gas was followed too, and gives the top where it's the harder step. A layer's loss counts from the intact layer, with any co-reactant apart. It's that of one of the better-held molecules, so a weaker one may go sooner, and the last ones later. A method that has no value for it is given r²SCAN+rVV10's in the fates. Those and the uptakes are a freshly dosed layer's, before any co-reactant. A star marks what is bound to the surface, and ·H a molecule or ligand that has taken up a hydrogen.", "rates": {"about": "Rates are by transition-state theory, from each named method's energies on r²SCAN+rVV10's structures, with a value for each temperature. The spread is the range of the methods' logarithms. rev-vdW-DF2 and optB88-vdW are close kin, so their agreement shows little. Gases are ideal, with their translation, rigid rotation, symmetry number and spin. Calculated vibrations are r²SCAN+rVV10's harmonic ones, of the whole molecule and of the surface's light atoms that it engages. A small imaginary one counts as real, and any under 50 cm⁻¹ is raised to that. Estimated vibrations come from a rule of ours, which turns a gas's rigid motions into soft vibrations and is fitted to calculated ones, so their prefactors are only typical ones. On 919 calculated states, most of them outside that fit, it misses the free energy's thermal part by 12% on average (about 13-fold in a rate at 280 °C), and by far more with bulky ligands, so it's shifted to match a like calculated state where there is one. For a bulky precursor that is bonded or reacting on an insulator's layer, that shift instead comes from fits of ours to how tightly its structure is held, made on about 4,000 calculated states. With each face left out in turn, they miss those states' thermal part by 5% on average (about threefold in a rate at 250 °C). They're less sure in the most crowded states, and at a top that is no saddle. On a conductor's layer the same fits are used, and are less sure, since they were made on insulators. They're corrected there by half of their mean miss on the clean face, for that precursor or else for others. Every site is taken to cover 0.2 nm², to match the calculated one, to ignore its neighbours and to trap each molecule that strikes it while it's empty. Desorption follows from that by detailed balance. “At once” marks a constant over kT/h, about 10¹³ s⁻¹, where this theory fails and no spread is given. A reaction's rate is how fast an unreacted site is converted for good, if that were its only reaction. A product can fall back until its by-product leaves, or until a further step uses it up, which is assumed to take a second. Only the time that a site spends unreacted is counted, unless a reaction's note says otherwise, so a rate can exceed that step's. A reaction with no barrier, whose product lies below the bound molecule, is taken straight from the gas, with no wait as that molecule, so its rate is an upper limit. A layer's group that leaves as a molecule counts as lost only once it's in the gas. An H atom that splits off an arriving molecule on a metal is assumed not to return. The rate includes the wait for a molecule, so it can't exceed the collisions, and methods that all reach that limit may still differ on the barrier. Tunnelling, other conformers and a weakly bound molecule's free gliding are left out, so the spread isn't the whole error. These are single steps on an ideal face, and not rates of growth.", "celsius": [150, 250, 350], "pressures_Pa": {"precursor": 10, "inhibitor": 100, "co-reactant": 100}}, "surfaces": {"W(110)": {"is": "bare W(110)", "work_function_eV": {"r²SCAN+rVV10": 4.99}}, "Si₃N₄": {"is": "amorphous Si₃N₄ with 4.3 NH₂ and 4.3 NH per nm²", "note": "This is one patch of 1.2 nm² of one glass, whose sites differ from each other and from other patches'. Its top has tetrahedra that share an edge, which may be unusually reactive.", "slab's_band_edges_from_the_vacuum_eV": {"r²SCAN+rVV10": {"highest_filled": -4.53, "lowest_empty": -0.76}, "HSE06-D3(BJ)": {"highest_filled": -5.15, "lowest_empty": -0.75}}}}, "precursor_on_the_clean_surfaces": {"W(110)": {"cell": "1.13 nm², 64 atoms before the gas, 3×3 k-points and 540 eV", "doubts": ["Some of these results are doubtful; see the notes after them."], "whole_molecule": {"held_by": "8 bonds between its C and the face's W, 4 bonds between its Mo and the face's W and 4 bonds between its O and the face's W", "shortest_distances_Å": {"its C to the face's W": 2.01, "its Mo to the face's W": 2.74, "its O to the face's W": 2.05}, "its_most_stretched_bond": "Mo–C, by 27%", "bader_charge_of_the_bound_molecule_e": -3.26, "binding_energy_eV": {"r²SCAN+rVV10": -5.52, "rev-vdW-DF2": -4.76, "optB88-vdW": -4.43, "spread": "1.09 eV (20%)"}, "vibrations": "calculated", "desorption": {"log10_prefactor_per_second_at_250_C": 19.9, "log10_rate_constant_per_second": {"r²SCAN+rVV10": [-46.4, -33.7, -25.1], "rev-vdW-DF2": [-37.3, -26.3, -18.9], "optB88-vdW": [-33.3, -23.1, -16.2], "spread": [13.1, 10.6, 8.9]}}}, "fastest_reaction_by_r²SCAN+rVV10_at_250_C": {"equation": "Mo(CO)₆ → Mo(CO)₅* + CO*", "doubts": ["Some of these results are doubtful; see the notes after them."], "sort": "scission of its Mo–CO bond", "lengths_at_its_top_Å": {"Mo–C, parting": 2.58}, "bader_charge_of_the_gas's_atoms_at_its_end_e": -3.26, "reaction_energy_eV": {"r²SCAN+rVV10": -6.22, "rev-vdW-DF2": -5.41, "optB88-vdW": -5.06, "spread": "1.16 eV (19%)"}, "vibrations": "calculated and estimated", "notes_on_the_results": {"doubts": ["A constrained structure stands in for its transition state, so its rate is rough.", "Its reaction energy is that of a lower form of the product, to which no way was calculated."]}}, "notes_on_the_results": {"doubts": ["The bound molecule has a bond far longer than in the gas (Mo–C, by 27%), so it's only loosely called whole."]}}, "Si₃N₄": {"whole_molecule": {"held_by": "1 hydrogen bond between its O and the face's H", "shortest_distances_Å": {"its O to the face's H": 2.25}, "bader_charge_of_the_bound_molecule_e": -0.04, "binding_energy_eV": {"r²SCAN+rVV10": -0.55, "rev-vdW-DF2": -0.41, "optB88-vdW": -0.62, "HSE06-D3(BJ)": -0.67, "ωB97M-V": -0.6, "spread": "0.26 eV (47%)"}, "vibrations": "calculated", "desorption": {"log10_prefactor_per_second_at_250_C": 16.8, "log10_rate_constant_per_second": {"r²SCAN+rVV10": [11.6, 12.6, "at once"], "rev-vdW-DF2": ["at once", "at once", "at once"], "optB88-vdW": [10.7, 11.9, 12.7], "HSE06-D3(BJ)": [10.1, 11.4, 12.3], "ωB97M-V": [10.9, 12.1, 12.8]}}}, "fastest_reaction_by_r²SCAN+rVV10_at_250_C": {"equation": "Mo(CO)₆ → Mo(CO)₅* + CO", "sort": "loss of its CO to the gas", "lengths_at_its_top_Å": {"Mo–C, parting": 2.66, "Mo–N, forming": 2.89}, "reaction_energy_with_the_by_product_in_the_gas_eV": {"r²SCAN+rVV10": -0.04, "rev-vdW-DF2": 0.04, "optB88-vdW": -0.15, "HSE06-D3(BJ)": -0.2, "ωB97M-V": -0.19, "spread": "0.24 eV"}, "desorption_barrier_of_the_by_product_eV": {"r²SCAN+rVV10": 0.32, "rev-vdW-DF2": 0.29, "optB88-vdW": 0.37, "HSE06-D3(BJ)": 0.35, "ωB97M-V": 0.32, "spread": "0.08 eV (25%)"}, "vibrations": "calculated", "log10_prefactor_per_second_at_250_C": 12.6}, "other_reactions": [{"equation": "Mo(CO)₆ → MoC₆O₆(NH₂)*, with what it took from the face in brackets", "doubts": ["Some of these results are doubtful; see the notes after them."], "r²SCAN+rVV10": {"reaction_energy_eV": -0.6}, "notes_on_the_results": {"doubts": ["Its reaction energy is that of a lower form of the product, to which no way was calculated."]}}]}}, "inhibitor_on_the_clean_surfaces": {"W(110)": {"cell": "1.48 nm², 84 atoms before the gas, 3×3 k-points and 510 eV", "doubts": ["Some of these results are doubtful; see the notes after them."], "whole_molecule": {"held_by": "1 bond between its N and the face's W", "shortest_distances_Å": {"its N to the face's W": 2.42}, "its_most_stretched_bond": "Si–N, by 6%", "bader_charge_of_the_bound_molecule_e": -0.2, "binding_energy_eV": {"r²SCAN+rVV10": -2.25, "rev-vdW-DF2": -1.9, "optB88-vdW": -2.06, "spread": "0.35 eV (16%)"}, "vibrations": "calculated", "desorption": {"log10_prefactor_per_second_at_250_C": 21.6, "log10_rate_constant_per_second": {"r²SCAN+rVV10": [-5.8, -0.5, 3.0], "rev-vdW-DF2": [-1.6, 2.8, 5.8], "optB88-vdW": [-3.5, 1.3, 4.5], "spread": [4.2, 3.3, 2.8]}}}, "fastest_reaction_by_r²SCAN+rVV10_at_250_C": {"equation": "SiMe₂(nOct)(NMe₂) → C₁₂H₂₈NSi* + H*, by C–H scission", "doubts": ["Some of these results are doubtful; see the notes after them."], "sort": "scission of one of its C–H bonds", "lengths_at_its_top_Å": {"C–H, parting": 1.4}, "bader_charge_of_the_gas's_atoms_at_its_end_e": -1.14, "reaction_energy_eV": {"r²SCAN+rVV10": -3.09, "rev-vdW-DF2": -2.63, "optB88-vdW": -2.69, "spread": "0.46 eV (15%)"}, "vibrations": "calculated", "log10_prefactor_per_second_at_250_C": 12.2, "notes_on_the_results": {"doubts": ["On its path the molecule comes near its periodic image, so the values include that contact.", "Its reaction energy is that of a lower form of the product, to which no way was calculated."]}}, "other_reactions": [{"equation": "SiMe₂(nOct)(NMe₂) → SiC₁₁H₂₆N* + CH₃*", "doubts": ["Some of these results are doubtful; see the notes after them."], "r²SCAN+rVV10": {"reaction_energy_eV": -3.45}, "notes_on_the_results": {"doubts": ["On its path the molecule comes near its periodic image, so the values include that contact.", "Its reaction energy is that of a lower form of the product, to which no way was calculated."]}}, {"equation": "SiMe₂(nOct)(NMe₂) → SiMe₂(nOct)* + NMe₂*", "doubts": ["Some of these results are doubtful; see the notes after them."], "r²SCAN+rVV10": {"reaction_energy_eV": -3.42}, "notes_on_the_results": {"doubts": ["Another proposed path, which might be lower, came to nothing in DFT.", "On its path the molecule comes near its periodic image, so the values include that contact.", "Its reaction energy is that of a lower form of the product, to which no way was calculated."]}}], "notes_on_the_results": {"doubts": ["The bound molecule comes within 2.9 Å of its periodic image, so its energy includes that contact."]}}, "Si₃N₄": {"cell": "2.33 nm², 210 atoms before the gas, 1×1 k-points and 510 eV", "whole_molecule": {"held_by": "1 hydrogen bond between its N and the face's H", "shortest_distances_Å": {"its N to the face's H": 2.21}, "bader_charge_of_the_bound_molecule_e": -0.02, "binding_energy_eV": {"r²SCAN+rVV10": -1.1, "rev-vdW-DF2": -0.96, "optB88-vdW": -1.34, "HSE06-D3(BJ)": -1.24, "ωB97M-V": -1.22, "spread": "0.38 eV (35%)"}, "vibrations": "calculated", "desorption": {"log10_prefactor_per_second_at_250_C": 20.2, "log10_rate_constant_per_second": {"r²SCAN+rVV10": [8.3, 10.6, 12.1], "rev-vdW-DF2": [10.0, 12.0, "at once"], "optB88-vdW": [5.5, 8.3, 10.2], "HSE06-D3(BJ)": [6.6, 9.2, 11.0], "ωB97M-V": [6.9, 9.4, 11.1], "spread": [4.5, 3.7, null]}}}, "fastest_reaction_by_r²SCAN+rVV10_at_250_C": {"equation": "N–H* + SiMe₂(nOct)(NMe₂) → N–SiMe₂(nOct)* + HNMe₂", "sort": "exchange of its NMe₂ with the face's N–H", "lengths_at_its_top_Å": {"N–H, parting": 1.67, "H–N, forming": 1.08, "Si–N, forming": 2.41}, "reaction_energy_with_the_by_product_in_the_gas_eV": {"r²SCAN+rVV10": -0.83, "rev-vdW-DF2": -0.75, "optB88-vdW": -1.03, "HSE06-D3(BJ)": -1.03, "ωB97M-V": -0.95, "spread": "0.28 eV (34%)"}, "desorption_barrier_of_the_by_product_eV": {"r²SCAN+rVV10": 0.55, "rev-vdW-DF2": 0.48, "optB88-vdW": 0.62, "HSE06-D3(BJ)": 0.57, "ωB97M-V": 0.62, "spread": "0.14 eV (25%)"}, "vibrations": "calculated", "log10_prefactor_per_second_at_250_C": 11.2}}}, "inhibitor_layers": {"W(110)": {"form": "a layer of SiC₁₁H₂₆N and CH₃ from SiMe₂(nOct)(NMe₂), held by Si–W and N–W bonds (SiMe₂(nOct)(NMe₂) → SiC₁₁H₂₆N* + CH₃*)", "molecules_in_the_cell": 2, "molecules_per_nm2": 1.3, "height_Å": 7.8, "bonds_to_the_face_of_its_largest_fragment": {"Si–W": {"for_each_molecule": 2.5, "mean_Å": 2.74}, "N–W": {"for_each_molecule": 1.0, "mean_Å": 2.27}}, "share_of_the_face_hidden_from_above": 0.95, "widest_opening_from_above_Å": 1.2, "widest_opening_with_one_missing_Å": 4.1, "energy_of_adding_the_first_eV": {"r²SCAN+rVV10": -3.66, "rev-vdW-DF2": -3.14, "optB88-vdW": -3.07, "spread": "0.59 eV (16%)"}, "loss_by_heat": {"equation": "C₁₁H₂₆NSi* → C₈H₁₇* + C₃H₉NSi*", "doubts": ["Only the scission of one of each molecule's Si–C bonds was searched. Its other bonds may part far sooner.", "Some of these results are doubtful; see the notes after them."], "reaction_energy_eV": {"r²SCAN+rVV10": -0.14, "rev-vdW-DF2": -0.09, "optB88-vdW": 0.03, "spread": "0.17 eV (121%)"}, "vibrations": "estimated", "log10_rate_of_crossing_its_top_per_molecule_per_second": {"r²SCAN+rVV10": [5.6, 7.1, 8.1], "rev-vdW-DF2": [5.9, 7.4, 8.4], "optB88-vdW": [5.4, 6.9, 8.0], "spread": [0.5, 0.5, 0.4]}, "notes_on_the_results": {"doubts": ["By r²SCAN+rVV10 at 250 °C its product mostly falls back, so its rate of crossing is an upper limit on its decomposing by this path.", "Its top has no imaginary vibration among the atoms that were moved, so it's very flat, or needs more of the face to move.", "Its saddle is very loose, or another motion's.", "In C₁₁H₂₆NSi* → C₈H₁₇* + C₃H₉NSi* nothing was followed to the gas. Its products lie where the path ended, which may be far above their lowest places. So the molecule may decompose nearly as fast as it crosses that top."]}}}, "Si₃N₄": {"no_layer": "No layer was built, since by r²SCAN+rVV10 the whole molecule leaves within a second even at 100 °C, and no reaction that was found would leave a lasting product within an hour at 1 kPa and up to 400 °C."}}, "precursor_on_a_full_layer": {"W(110)": {"note": "These take the layer as given, though r²SCAN+rVV10 doesn't show it to stay at 150 or 250 or 350 °C.", "cell": "1.48 nm², with 170 atoms in the slab and its layer, 2×2 k-points and a cutoff of 540 eV", "not_searched": ["No attack on the inhibitor was searched, since none of the usual sorts suits it and this precursor."], "whole_molecule": {"held_by": "no bond or hydrogen bond, going by distances", "shortest_distances_Å": {"its O to an inhibitor's H": 2.63}, "height_of_its_Mo_above_the_undisturbed_layer's_highest_heavy_atom_Å": 0.0, "bader_charge_of_the_bound_molecule_e": -0.04, "binding_energy_eV": {"r²SCAN+rVV10": -0.67, "rev-vdW-DF2": -0.56, "optB88-vdW": -0.84, "spread": "0.28 eV (42%)"}, "vibrations": "estimated", "desorption": {"log10_prefactor_per_second_at_250_C": 16.4, "log10_rate_constant_per_second": {"r²SCAN+rVV10": [9.8, 11.1, 11.9], "rev-vdW-DF2": [11.0, 12.1, 12.8], "optB88-vdW": [7.7, 9.4, 10.5], "spread": [3.3, 2.7, 2.3]}}}, "notes_on_the_results": {"doubts": ["The whole precursor binds more strongly once it has entered between the inhibitors, which is listed as a reaction."]}}}, "precursor_on_a_layer_with_one_molecule_missing": {"W(110)": {"note": "These take the layer as given, though r²SCAN+rVV10 doesn't show it to stay at 150 or 250 or 350 °C.", "cell": "1.48 nm², with 127 atoms in the slab and its layer, 2×2 k-points and a cutoff of 540 eV", "not_searched": ["No further reaction was searched, since in the learned potential the precursor reacts freely with the face itself."], "whole_molecule": {"held_by": "bonding of its O to the face's W", "shortest_distances_Å": {"its O to the face's W": 2.32}, "height_of_its_Mo_above_the_undisturbed_layer's_highest_heavy_atom_Å": 1.4, "bader_charge_of_the_bound_molecule_e": -0.18, "binding_energy_eV": {"r²SCAN+rVV10": -0.64, "rev-vdW-DF2": -0.48, "optB88-vdW": -0.72, "spread": "0.24 eV (38%)"}, "vibrations": "estimated", "desorption": {"log10_prefactor_per_second_at_250_C": 16.9, "log10_rate_constant_per_second": {"r²SCAN+rVV10": [9.7, 11.1, 12.0], "rev-vdW-DF2": [11.5, 12.5, "at once"], "optB88-vdW": [8.7, 10.3, 11.3], "spread": [2.8, 2.2, null]}}}, "fastest_reaction_by_r²SCAN+rVV10_at_250_C": {"equation": "Mo(CO)₆ → Mo(CO)₅* + CO*", "doubts": ["Some of these results are doubtful; see the notes after them."], "sort": "scission of its Mo–CO bond", "reaction_energy_eV": {"r²SCAN+rVV10": -5.59, "rev-vdW-DF2": -4.77, "optB88-vdW": -4.54, "spread": "1.05 eV (19%)"}, "vibrations": "estimated", "notes_on_the_results": {"doubts": ["No barrier was found on the path to its product, so its rate is an upper limit.", "That nothing hinders its way from the gas is the learned potential's finding alone."]}}, "other_reactions": [{"equation": "Mo(CO)₆ → its products* (Mo–C parted)", "doubts": ["Some of these results are doubtful; see the notes after them."], "r²SCAN+rVV10": {"reaction_energy_eV": -5.08}, "notes_on_the_results": {"doubts": ["No barrier was found.", "That nothing hinders its way from the gas is the learned potential's finding alone.", "The search moved inhibitors by up to 1.8 Å across the face, and the energies include that. No barrier to those moves was calculated, so the layer may block more than this shows."]}}]}}, "comparison": {"about": "These are calculated steps on ideal slabs, and no forecast of whether or where a film grows, even where the methods agree. A rule that we built on such steps called 22 of 50 published cases of selective deposition rightly (44%), where always saying “no selectivity” gets 25. What follows comes from the same states as the rates above. The precursor's uptake is how often an empty site gains it for at least a second. Where the bound molecule stays that long, every collision is assumed to count, less any that a calculated saddle before that state turns back. Otherwise it's the collisions times the chance of its likeliest reaction that leaves its central atom there. It has a range where a product can fall back or carry that atom off, or where the whole molecule, if it ignored its neighbours, would fill most sites but leaves within a second, as the further step that uses that state up takes a second or no time. Where r²SCAN+rVV10 has a by-product leave within that second, its calculated exit is the further step, and gives no range. By our own criterion the inhibitor stays where a lone molecule takes the layer's form within 100 s at 100 Pa, and then can't return to the gas within a second. A form that loses an H to a metal, or an acidic one to a bare metallic nitride's N or a metal's adsorbed O (whose hop to the metal is assumed), stays instead unless it's over 0.2 eV uphill in free energy, with that H adsorbed or gone as H₂ at 0.1 Pa, and always where we lack the H's energy. The layer is then taken to be complete, unless heat removes one of its molecules, or takes one over the top of a scission on a metal (other than a β hydrogen's), within a second, which may only thin it, and the precursor then has no rate. Nor has it where a form that wouldn't last crosses such a top, or loses one of two fragments other than H, sooner than it returns to the gas. Otherwise, where no form stays the surface is taken to be clean, though a few molecules may still break there, and where only another form does, whose layer wasn't calculated, the precursor has no rate. A layer is full by our own cut-off on what a further molecule gains, and a missing molecule's site is as it was before the inhibitor came. Further bonds, cross-links and reactions of a molecule's leftover ligands are left out, and only a few sorts of loss were searched. A form that has given off a by-product is assumed not to return, though on a hydroxylated oxide it might, by taking a neighbouring OH's proton.", "the_inhibitor's_fate": {"W(110)": {"note": "These leave out a possible way of decomposing, which wasn't searched.", "r²SCAN+rVV10": ["thins or decomposes", "thins or decomposes", "thins or decomposes"], "rev-vdW-DF2": ["thins or decomposes", "thins or decomposes", "thins or decomposes"], "optB88-vdW": ["thins or decomposes", "thins or decomposes", "thins or decomposes"]}, "Si₃N₄": {"r²SCAN+rVV10": ["reacts too slowly to stay", "reacts too slowly to stay", "reacts too slowly to stay"], "rev-vdW-DF2": ["reacts too slowly to stay", "reacts too slowly to stay", "reacts too slowly to stay"], "optB88-vdW": ["reacts too slowly to stay", "reacts too slowly to stay", "reacts too slowly to stay"], "HSE06-D3(BJ)": ["reacts too slowly to stay", "reacts too slowly to stay", "reacts too slowly to stay"], "ωB97M-V": ["reacts too slowly to stay", "reacts too slowly to stay", "reacts too slowly to stay"]}}, "log10_of_the_precursor's_uptake_on_W(110)_over_that_on_Si₃N₄": {"without the inhibitor": {"r²SCAN+rVV10": [11.8, 10.3, 9.3], "rev-vdW-DF2": [13.2, 11.5, 10.3], "optB88-vdW": [10.4, 9.2, 8.4], "spread": [2.8, 2.3, 1.9]}}, "at_250_C": {"the inhibitor": "By r²SCAN+rVV10, on W(110) the inhibitor thins or decomposes, and on Si₃N₄ it reacts too slowly to stay. On W(110) heat breaks up a better-held molecule of the layer in very roughly 10^-7 s (C₁₁H₂₆NSi* → C₈H₁₇* + C₃H₉NSi*, -0.1 eV), though its fragments may rejoin. What that leaves can differ from the calculated gap. On W(110) the layer's form comes from a reaction in which its Si–C bond parts, but a lone molecule mostly reacts by scission of one of its C–H bonds, from which no way to that form was calculated.", "without the inhibitor": "By r²SCAN+rVV10, on W(110) the precursor binds by 5.5 eV and stays, and is assumed to be taken up at every collision, which is an upper limit, as any barrier on its way in is left out. On W(110) its bound state already has a bond far longer than in the gas, and so is partly reacted. On Si₃N₄ the precursor is taken up by reacting (Mo(CO)₆ → Mo(CO)₅* + CO), at about 10^-6 s⁻¹. Its calculated uptake is at least tenfold faster on W(110) by all 3 methods."}}, "run_times": {"about": "Measured hours of all the calculations that this pair draws on, most of which other records share. A card is a GPU.", "programs": ["dft", "dft", "PET-MAD-S 1.6.0", "dft-python", "simple-dftd3 1.7"], "r²SCAN+rVV10": {"core_hours": 2446.96}, "rev-vdW-DF2": {"core_hours": 179.04}, "optB88-vdW": {"core_hours": 184.02}, "HSE06-D3(BJ)": {"core_hours": 31.24, "card_hours": 0.05}, "ωB97M-V": {"core_hours": 118.67, "card_hours": 0.09}, "searches, and other runs": {"core_hours": 598.46, "card_hours": 0.17}}}